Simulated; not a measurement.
{"formula": "In8Ga5Sn", "space_group": "I-4", "property": "relaxed structure and formation energy", "method": {"name": "r²SCAN", "program": "dft", "known_error": "On alloys and other crystals with few anions or none in our tests, it missed measured formation enthalpies by 0.05 eV per atom and volumes by 1.5% on average. Its competing phases and elements may have used any of our builds. Put on one zero, their energies agreed within 0.13 meV per atom in nine of ten, but about one magnetic run in fifty ended in another state."}, "notes": ["The hull is built from a list of measured and predicted phases of these elements, in the same method. Most of those were relaxed by a learned potential and then loosely by DFT, which in a few left the potential's cell as it was.", "The states at the Fermi level are averaged over about 0.1 eV.", "A label such as In1 counts that element's sites, in the structure's order.", "The formation energy is relative to tetragonal In, α-Ga and grey Sn.", "Our list of phases has no other structure of this formula, so none was compared.", "r²SCAN puts grey tin, the reference for Sn, about 0.1 eV per atom too far below white tin, the metal (against the real difference in Mehl et al., arXiv:2010.07168). So a metal's formation energy can be about 0.1 eV too high for each Sn atom, as our fit to measured intermetallics also finds, with a wide scatter. That changes its energy above the hull only where elemental Sn is a competing phase."], "values": {"formation_energy_eV_per_atom": 0.098, "energy_above_hull_meV_per_atom": 109, "cohesive_energy_eV_per_atom": 2.52, "band_gap_eV": 0.0, "states_at_fermi_level_per_eV_per_atom": 0.42, "unenhanced_sommerfeld_coefficient_mJ_per_K2_per_mol_of_atoms": 0.99, "density_g_per_cm3": 6.77, "volume_Å3_per_atom": 24.27, "magnetic_order": "none", "formation_energy_with_spin_orbit_eV_per_atom": 0.098, "band_gap_with_spin_orbit_eV": 0.0, "states_at_fermi_level_with_spin_orbit_per_eV_per_atom": 0.42, "dimensions_of_bonding": 3, "is_polar": false, "nearest_neighbours_Å": {"In–Ga": 2.96, "In–Sn": 3.09}, "neighbours": {"In1": "5 Ga at 2.96 to 3.14 Å, 1 Sn at 3.20 Å and 3 In (1 at 3.24, 1 at 3.36 and 1 at 3.44 Å)", "In2": "5 Ga at 2.97 to 3.06 Å, 1 Sn at 3.09 Å and 3 In (1 at 3.18, 1 at 3.24 and 1 at 3.44 Å)", "Ga1": "8 In (4 at 2.98 and 4 at 3.05 Å)", "Ga2": "8 In at 2.96 to 3.14 Å", "Sn": "8 In (4 at 3.09 and 4 at 3.20 Å)"}, "lowest_mixture_of_other_formulas": [{"formula": "In", "space_group": "Cmce", "share_of_atoms": 0.571, "formation_energy_eV_per_atom": -0.019, "lies_below_the_elements_reference": true, "structure_is_by_analogy": true}, {"formula": "Ga", "share_of_atoms": 0.357}, {"formula": "Sn", "share_of_atoms": 0.071}], "energy_above_that_mixture_meV_per_atom": 109}, "structure": {"cell": {"a": 8.776, "c": 8.821}, "sites": [["In", "8g", 0.0776, 0.325, 0.9412], ["In", "8g", 0.0838, 0.1606, 0.2946], ["Ga", "2a", 0, 0, 0], ["Ga", "8g", 0.1324, 0.2478, 0.6158], ["Sn", "2c", 0, 0.5, 0.25]], "relaxed_in": "r²SCAN", "before_relaxation": {"source": "a calculated one from the Alexandria database", "space_group": "I-4", "cell": {"a": 8.903, "c": 8.877}, "sites": [["In", "8g", 0.0735, 0.3274, 0.9347], ["In", "8g", 0.087, 0.1633, 0.2834], ["Ga", "2a", 0, 0, 0], ["Ga", "8g", 0.1293, 0.2354, 0.6068], ["Sn", "2c", 0, 0.5, 0.25]]}}, "notes_on_the_results": {"notes": ["DFT reaches this structure both by itself and after a learned potential has taken the relaxation's first steps. No distortion of lower symmetry was looked for, except any that an order of spins or orbitals brings, so the crystal may be unstable against one.", "The values with spin–orbit coupling rest on a further run, with no atom moved. All the others leave it out. The coupling's change in the states at the Fermi level is only rough, above all near a band's edge, since its tetrahedra aren't corrected for the bands' curvature.", "No moments survive from a start with parallel spins."]}, "run_times": {"relaxation_and_ground_state": ["The learned potential PET-MAD, first guess at the structure, which DFT may not use (14 atoms): 15 s on 4 vCPUs (AMD EPYC).", "r²SCAN single point, 6 runs (14 atoms): from 19 s (96 k-points, light settings) to 56 s (96 k-points, spin-polarised, light settings) on 4 vCPUs (Intel Xeon), summing to 3.1 min.", "r²SCAN single point, 2 runs (14 atoms, 256 k-points): 13 to 22 s each on 16 vCPUs (Intel Xeon).", "r²SCAN relaxation, 5 runs (14 atoms): from 11 s (45 k-points, 4 steps) to 2.3 min (256 k-points, 9 steps) on 16 vCPUs (Intel Xeon), summing to 4.1 min.", "r²SCAN single point with band energies (14 atoms, 5×5×5 k-mesh, bands at 128 k-points): 35 s on 16 vCPUs (Intel Xeon).", "r²SCAN single point with density of states (14 atoms, 4×4×4 k-mesh, 8×8×8 k-mesh for the density of states): 38 s on 16 vCPUs (Intel Xeon).", "r²SCAN+SOC single point with density of states (14 atoms, 4×4×4 k-mesh, 8×8×8 k-mesh for the density of states): 69 s on 16 vCPUs (Intel Xeon).", "Together these used 2.1 vCPU-hours."]}}